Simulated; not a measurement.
{"material": "amorphous Hf₅₉Ta₂₈Al₁₃ oxide", "family": "amorphous high-κ oxides", "design": {"base": "Hf", "second": "Ta", "second_percent": 28, "third": "Al", "third_percent": 13, "fourth": null, "fourth_percent": 0, "nitrogen": 0}, "nominal_atomic_percent": {"Al": 4.23, "Hf": 19.19, "O": 67.48, "Ta": 9.11}, "method": "One cell of this glass, which learned potentials quenched from the melt and DFT then relaxed. One cell's values scatter about the glass's. Springs kept the hot anions from pairing. So fast a quench leaves more disorder than a real glass has, and the composition may really crystallise or unmix. VASP then calculated the cells in r²SCAN+rVV10 at one k-point, without spin. A cell counts as relaxed if no force is over 0.15 eV/Å. A learned potential proposes how the ions follow a strain or a field, and directions in which it slides are pinned. That can leave one cell's modulus a fifth too high. The moduli are Voigt's averages, an upper bound. Neighbours are counted within 1.32 times the cation's usual distance to its three nearest anions, and their means are over the cations. The mean bond length averages each kind of bond's median. The formation energy is from the elements' crystals and molecules, whose runs had their own cutoff and k-meshes, with no correction. The electrons' responses are plain r²SCAN's. The spectrum is of independent electrons on a finer mesh, with the empty bands raised by HSE06's shift. Tauc's line is fitted where α is 30,000 to 200,000 per cm, and no gap is given where it ends well below the cells' lowest transitions. The index is at 633 nm, from ε∞ in a finite field, with that spectrum's dispersion.", "check_against_measurements": {"summary": "Against measurements on dense films and bulk glasses of oxides and oxynitrides, this method's mean error, and its root-mean-square error in a change, were: density 1% low and 5% (45 cases); Young's modulus 18% low and 21% (29 cases); index 1% high and 3% (34 cases); dielectric constant κ 3% low and 37% (76 cases); Tauc gap 13% low and 23% (31 cases, and 1 with no value). Over amorphous materials of all sorts, they were 1% high and 2% for 50 bond lengths, and 1% high and 13% for 53 coordination numbers. No formation energy or thermal conductivity was compared.", "properties": {"density": {"bar": "met", "least_change_taken_as_resolved": "12%"}, "Young's modulus": {"bar": "missed, with an error in a change of 21% (23% among films), against a bar of 11% and 64% for predicting no change", "least_change_taken_as_resolved": "26%"}, "refractive index": {"bar": "missed, with an error in a change of 4.1% among films, against a bar of 3.5% and 19% for predicting no change", "least_change_taken_as_resolved": "7%"}, "dielectric constant κ": {"bar": "missed, with an error in a change of 37% (45% among films), against a bar of 15% and 90% for predicting no change", "least_change_taken_as_resolved": "57%"}, "Tauc gap": {"bar": "missed, with an error in a change of 23%, against a bar of 9% and 39% for predicting no change", "least_change_taken_as_resolved": "26%"}, "mean bond length": {"bar": "missed, with an error in a change of 2.7% among films, against a bar of 2% and 22% for predicting no change", "least_change_taken_as_resolved": "4%"}, "mean coordination number": {"bar": "missed, with an error in a change of 13% (15% among films), against a bar of 10% and 69% for predicting no change", "least_change_taken_as_resolved": "17%"}}}, "atoms_in_the_cell": {"Al": 5, "Hf": 19, "O": 68, "Ta": 9}, "density_g_per_cm3": 8.001, "youngs_modulus_gpa": 133.441, "mean_coordination": 6.0, "mean_bond_length_angstrom": 2.039, "formation_energy_ev_per_atom": -3.46, "static_dielectric_constant": 16.541, "refractive_index": 2.029, "tauc_gap_ev": 5.133, "bulk_modulus_gpa": 118.057, "shear_modulus_gpa": 50.869, "electronic_dielectric_constant": 3.991, "hse06_gap_between_levels_at_gamma_ev": 5.18, "failures": [], "structure_from_the_learned_potential": {"cubic_cell_side_angstrom": 11.008, "positions_angstrom": {"Al": [[2.488, 10.402, 8.533], [1.141, 3.26, 3.366], [1.642, 9.108, 4.453], [10.137, 9.079, 2.056], [9.896, 7.99, 9.836]], "Hf": [[8.624, 5.898, 6.013], [9.887, 1.937, 1.653], [1.59, 2.262, 9.734], [3.947, 10.793, 5.252], [4.278, 0.808, 0.215], [7.348, 0.997, 9.094], [5.464, 5.287, 6.468], [2.473, 8.033, 10.455], [5.983, 3.004, 4.469], [10.673, 10.757, 10.339], [3.48, 4.488, 1.298], [0.168, 0.951, 5.006], [6.451, 8.647, 5.343], [7.666, 9.979, 0.583], [1.624, 10.918, 1.912], [4.145, 2.043, 7.559], [7.688, 0.202, 3.704], [5.427, 9.548, 8.38], [8.508, 2.532, 6.66]], "O": [[9.603, 5.685, 4.311], [8.763, 0.328, 10.402], [9.356, 7.642, 6.637], [8.451, 9.54, 2.5], [3.623, 1.806, 9.512], [4.814, 9.309, 6.362], [0.444, 7.271, 10.044], [6.807, 6.684, 5.385], [7.405, 1.592, 5.233], [5.246, 7.67, 9.161], [8.408, 3.195, 1.043], [2.329, 6.207, 8.939], [10.455, 7.317, 2.243], [3.182, 0.125, 7.126], [2.162, 3.86, 10.846], [6.849, 7.878, 0.427], [6.413, 3.977, 2.697], [6.99, 5.78, 7.87], [1.324, 5.416, 6.578], [2.086, 2.677, 7.643], [8.12, 9.737, 5.128], [10.5, 1.953, 6.661], [10.566, 10.272, 5.932], [3.82, 10.149, 9.765], [7.287, 4.087, 5.755], [0.443, 4.033, 8.941], [10.645, 5.183, 0.569], [10.56, 10.929, 1.409], [0.956, 1.555, 2.898], [2.417, 4.206, 2.822], [1.525, 8.051, 5.796], [0.634, 9.42, 3.063], [1.042, 2.988, 5.088], [5.741, 10.326, 1.21], [5.712, 10.23, 4.109], [4.907, 3.818, 7.645], [4.598, 2.772, 1.094], [4.647, 5.94, 1.885], [10.583, 3.702, 2.677], [9.735, 4.328, 6.791], [8.608, 6.918, 9.597], [4.009, 6.697, 6.614], [8.492, 0.356, 7.482], [8.088, 5.841, 2.06], [8.005, 0.888, 1.73], [3.373, 9.027, 3.913], [10.027, 9.383, 8.734], [6.82, 9.974, 9.704], [2.248, 1.12, 0.41], [2.352, 6.226, 0.462], [4.721, 4.421, 4.902], [6.313, 5.406, 10.907], [10.854, 1.863, 10.822], [1.336, 9.551, 0.171], [6.236, 1.543, 10.773], [6.125, 1.517, 3.017], [7.128, 8.931, 7.283], [1.092, 0.341, 8.995], [7.786, 2.776, 8.408], [4.551, 1.682, 5.457], [2.305, 8.644, 8.374], [5.988, 7.925, 2.988], [5.637, 0.659, 8.029], [9.582, 8.985, 0.25], [3.714, 8.429, 1.061], [3.624, 11.003, 2.186], [9.594, 1.106, 3.786], [1.94, 10.885, 4.766]], "Ta": [[0.614, 3.709, 6.902], [6.781, 6.598, 9.542], [0.971, 5.371, 10.308], [2.304, 6.997, 7.162], [4.637, 9.244, 2.416], [9.128, 9.562, 6.928], [6.68, 2.538, 1.457], [9.865, 5.599, 2.414], [6.387, 6.503, 1.641]]}}, "structure_relaxed_by_dft": {"cubic_cell_side_angstrom": 10.902, "positions_angstrom": {"Al": [[2.38, 10.332, 8.177], [1.378, 3.143, 3.228], [1.75, 8.699, 4.174], [10.006, 8.844, 1.955], [9.422, 7.836, 9.707]], "Hf": [[8.871, 5.856, 5.799], [10.032, 1.875, 1.708], [1.698, 2.241, 9.65], [3.884, 10.666, 4.794], [4.332, 0.831, 0.172], [7.331, 0.997, 8.931], [5.706, 5.419, 6.638], [2.68, 8.029, 10.174], [5.857, 3.072, 4.63], [10.634, 10.616, 10.182], [3.567, 4.544, 1.132], [0.334, 0.903, 4.877], [6.408, 8.638, 5.374], [7.657, 10.104, 0.61], [1.824, 10.457, 1.784], [4.119, 1.892, 7.314], [7.676, 0.274, 3.698], [5.374, 9.452, 8.305], [8.557, 2.584, 6.634]], "O": [[9.486, 5.472, 4.037], [8.736, 0.411, 10.259], [9.487, 7.623, 6.521], [8.382, 9.513, 2.497], [3.769, 1.902, 9.367], [4.77, 9.384, 6.255], [10.795, 6.837, 9.444], [7.042, 6.754, 5.866], [7.349, 1.751, 5.224], [4.734, 7.781, 9.513], [8.418, 3.399, 1.451], [2.313, 6.207, 8.797], [10.055, 7.056, 1.964], [3.006, 0.243, 6.758], [2.154, 3.847, 10.782], [5.899, 7.786, 1.066], [6.084, 3.961, 2.711], [5.988, 5.641, 8.597], [1.555, 5.268, 6.371], [2.237, 2.676, 7.578], [8.066, 9.75, 5.135], [10.53, 1.963, 6.534], [10.587, 10.219, 5.943], [3.701, 10.159, 9.426], [7.428, 4.226, 5.852], [0.54, 3.907, 8.793], [10.412, 4.97, 0.399], [10.583, 10.718, 1.389], [1.047, 1.427, 2.783], [2.795, 3.921, 2.766], [1.49, 7.794, 5.582], [0.724, 8.919, 2.784], [1.265, 2.86, 4.971], [5.703, 10.386, 1.227], [5.768, 10.105, 3.932], [5.034, 3.532, 6.62], [4.608, 2.666, 1.039], [4.1, 6.201, 2.238], [10.72, 3.653, 2.57], [9.829, 4.359, 6.756], [7.892, 7.042, 9.914], [4.153, 6.727, 6.594], [8.518, 0.479, 7.374], [7.657, 5.899, 1.994], [8.035, 0.98, 1.702], [3.487, 8.688, 3.769], [9.789, 9.279, 8.685], [6.669, 9.92, 9.723], [2.336, 0.907, 0.351], [2.223, 6.314, 0.344], [5.37, 5.185, 4.539], [5.551, 5.15, 0.422], [10.863, 1.835, 10.75], [1.215, 9.303, 10.768], [6.365, 1.582, 10.684], [6.192, 1.634, 3.064], [7.116, 8.928, 7.334], [1.07, 0.402, 8.79], [7.708, 2.826, 8.342], [4.438, 1.655, 5.133], [2.217, 8.587, 8.105], [5.945, 7.692, 3.591], [5.612, 0.596, 7.875], [9.376, 8.908, 0.213], [3.348, 8.909, 1.056], [3.684, 0.009, 2.546], [9.581, 1.098, 3.789], [1.862, 10.49, 4.465]], "Ta": [[0.767, 3.614, 6.773], [6.116, 6.596, 10.231], [0.878, 5.365, 10.104], [2.365, 6.916, 6.992], [4.828, 8.971, 2.295], [9.131, 9.493, 6.849], [6.672, 2.555, 1.461], [9.456, 5.325, 2.101], [5.852, 5.952, 2.758]]}}, "run_times": ["melt and quench on the learned potential PET-MAD-S 1.6 (with VASP's single points, to correct its pressure), 6 runs (96 to 102 atoms): 4,846 to 7,751 s each on 4 vCPUs (AMD EPYC, Intel Xeon).", "r²SCAN+rVV10 relaxation in VASP, 6 runs (96 to 102 atoms): 255 to 2,541 s each on 16 vCPUs (AMD EPYC, Intel Xeon).", "r²SCAN response to a field in VASP, 4 runs (96 to 102 atoms): 1,152 to 2,354 s each on 16 vCPUs (AMD EPYC, Intel Xeon).", "r²SCAN+rVV10 force constants in VASP, 4 runs (96 to 102 atoms): 695 to 922 s each on 16 vCPUs (AMD EPYC, Intel Xeon).", "r²SCAN+rVV10 elastic constants in VASP, 6 runs (96 to 102 atoms): 805 to 2,781 s each on 16 vCPUs (AMD EPYC, Intel Xeon).", "HSE06 levels in VASP, 4 runs (96 to 102 atoms): 169 to 204 s each on 16 vCPUs (AMD EPYC, Intel Xeon).", "r²SCAN optical spectrum in VASP, 4 runs (96 to 102 atoms): 571 to 942 s each on 16 vCPUs (AMD EPYC, Intel Xeon)."]}